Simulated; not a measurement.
{"formula": "La2NiPt3In2", "space_group": "P3m1", "property": "plasma frequency and Fermi velocity", "method": {"name": "r²SCAN", "program": "The DFT code and BoltzTraP2 26.3.1", "known_error": "In our tests on 28 metals, its plasma frequencies missed the measured ones by 13% in the median and were mostly too high, most of all in the magnets Fe and FeSn, at 1.7 and 2.6 times the measured."}, "notes": ["BoltzTraP2 interpolated the bands from 144 irreducible k-points. The sums over the Fermi surface are at 300 K, without spin–orbit coupling. The plasma frequency is Drude's, unscreened. All electrons are taken to have one mean free path λ, which isn't calculated. Correlations that make electrons heavier are left out."], "structure": {"cell": {"a": 4.59, "c": 9.545}, "sites": [["La", "1a", 0, 0, 0], ["La", "1b", "1/3", "2/3", 0.502], ["Ni", "1a", 0, 0, 0.2995], ["Pt", "1a", 0, 0, 0.6649], ["Pt", "1b", "1/3", "2/3", 0.1895], ["Pt", "1b", "1/3", "2/3", 0.8296], ["In", "1c", "2/3", "1/3", 0.2564], ["In", "1c", "2/3", "1/3", 0.7493]], "relaxed_in": "r²SCAN", "starting_structure": "a calculated one from the Open Quantum Materials Database"}, "values": {"plasma_frequency_eV": 4.31, "rms_fermi_velocity_1e5_m_per_s": 5.61, "resistivity_times_mean_free_path_1e-16_ohm_m2": 16.1, "lowest_plasma_frequency_eV": 3.04, "highest_plasma_frequency_eV": 4.81, "resistivity_times_mean_free_path_along_best_axis_1e-16_ohm_m2": 13.3, "resistivity_times_mean_free_path_along_worst_axis_1e-16_ohm_m2": 28.3}, "ground_state": {"method": "r²SCAN", "program": "dft", "energy_above_hull_meV_per_atom": 76, "magnetic_order": "none"}, "notes_on_the_results": {"notes": ["The plasma frequency is 4.81 eV in the ab plane and 3.04 along c, with a root mean square of 4.31. On their own k-mesh, these sums have 0.49 states per eV and atom at the Fermi level.", "The resistivity times λ is 13.3 × 10⁻¹⁶ Ω m² in the ab plane and 28.3 along c, with a harmonic mean of 16.1."]}, "run_times": {"this_property": ["r²SCAN single point with band energies (8 atoms, 300 k-points, bands at 58 k-points): 26 s on 4 vCPUs (AMD EPYC).", "r²SCAN single point with band energies, 2 runs (8 atoms, 300 k-points): 12 s (bands at 144 k-points) and 24 s (bands at 320 k-points) on 16 vCPUs (AMD EPYC).", "BoltzTraP2, band interpolation and Boltzmann transport, 2 runs (8 atoms, 5 bands): 6 s (58 irreducible k-points) and 6 s (144 irreducible k-points) on 4 vCPUs (AMD EPYC).", "Together these used 12 vCPU-minutes."]}}